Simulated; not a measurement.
{"title": "Selective deposition: binding and first reactions of AsH₃ [arsine] on methylated amorphous SiO₂ (a model of SiOCH), with 2.8 Si–CH₃ and 1.4 OH per nm²", "notation": "A star marks what is bound to the surface.", "series": [{"series": "Selective deposition: AsH₃ [arsine] on each surface", "what_changes": "the surface"}, {"series": "Selective deposition: each precursor on methylated amorphous SiO₂ (a model of SiOCH), with 2.8 Si–CH₃ and 1.4 OH per nm²", "what_changes": "the precursor"}], "method": {"slab": "The slab was cut from a glass that the learned potential PET-MAD-S 1.6 quenched from the melt, and that r²SCAN+rVV10 relaxed to zero stress. Its lower part is held, and the cut bonds there are capped with H or OH. That potential chose which silanols to condense, and CH₃ then took the place of four of the six OH that were left. One OH lies in the open, and the other is sheltered, on a Si that also bears a CH₃. r²SCAN+rVV10 relaxed that, and found none of a learned potential's annealed forms lower. For this record DFT relaxed all but the 34 held atoms of the slab's 109 (Si₂₉C₄H₂₀O₅₆), in a periodic cell of 12.05 by 12.04 Å at 91° (1.45 nm²) that is 27.5 Å high.", "dft": "Plane-wave PAW DFT, with a cutoff of 540 eV (around which the plane waves fade out), the Γ point alone, Gaussian smearing of 0.01 eV and a dipole correction. Each gas is one molecule in a box, at the same cutoff. Structures were converged on r²SCAN+rVV10's own forces, to 0.03 eV/Å unless a doubt says otherwise, by our optimiser, in which a learned potential only chooses the next point. Each energy is then a single point with a search for lower electronic states, magnetic ones included. The values in HSE06-D3(BJ), optB88-vdW, rev-vdW-DF2 and ωB97M-V are such single points on r²SCAN+rVV10's structures, and not those methods' own minima or saddles.", "search_for_poses": "Poses of the whole molecule were proposed by the learned potential PET-MAD-S 1.6.0 and another learned potential, from 208 starts and by brief heating. DFT relaxed 6 of the lowest. The bound state is the lowest that stayed whole, of those and of the reactions' own starts, and a lower one may exist.", "search_for_reactions": "The sorts of reaction were chosen by rule, from the molecule's groups and the face's sites. Each was searched with the potential PET-MAD (PET-MAD-S 1.6, learned from r²SCAN without spin), with D3(BJ) added, from many docked starts at a few sites of each kind and from the lowest poses, by climbing from half-made bonds and by driving them. A second search with a learned potential proposed further paths. DFT followed the likeliest paths of the likeliest sorts, going by their tops and by how firmly their products are held. A product is its own path's, and a lower one may lie at another site. A saddle has a negative curvature in DFT, and was followed down on both sides. No barrier was searched for between the gas, the bound state and a path's own start. A lower path, or another reaction altogether, may exist.", "warnings": "The optimiser's points go through the program's interface for dynamics, which can warn of a trajectory's energy whenever the search jumps to an unrelated structure. A real change of electronic state at a given structure shows against its single point, and is then listed as a doubt.", "states": "All of these are r²SCAN+rVV10's, unless a key names another method. An atom's number is its place in the cell, and a bonded neighbour is any atom within about 1.3 times the sum of the covalent radii, which at a saddle can be a mere contact. Energies count from the surface before the step, with any arriving gas far away. An imaginary wavenumber is from DFT's curvature along a direction that the optimiser's model gave, so its size is a lower limit. A slab's gap and edges are those of the whole thin slab at its k-points, surface states and underside included, so they aren't the material's own. Where a molecule has no bound empty level, its LUMO is a state of its box. The dipole is the whole cell's, and is positive where its positive end is on top. Lists of vibrations hold the other atoms still, and so can give a smaller imaginary one. Positions are those of the molecule and the atoms that hold it, with the vacuum along +z."}, "known_errors": ["This method's transition states missed our check against measurements: r²SCAN+rVV10 put 18 of 19, mostly of small molecules on silicon and metals, lower against the gas than experiments do, and was off by 0.38 eV on average (76% of their mean size, or 3.7 decades in a rate at 250 °C), and rev-vdW-DF2 by 0.30 eV (59%). A second check judged r²SCAN+rVV10's mean errors by pass marks that we fixed beforehand. Its measurements are mostly of small molecules, and its desorptions mostly of weakly bound ones, near 200 K. The 55 free-energy barriers to desorption from metals were 22% off, mostly too high, which passes, but is no better than guessing one value for all (rev-vdW-DF2 was 30% off, mostly too low, and misses). Without Au and Ag r²SCAN+rVV10's error is 32%, which would miss. The 31 on bare oxides and graphite were 18% off, which passes (rev-vdW-DF2 was 29% off, and misses). The 20 prefactors of desorption were 1.5 decades off, mostly too high, which only just passes, but is no better than guessing one value for all. The 16 free-energy barriers to a first reaction on metals were 26% off, mostly too low, which misses (rev-vdW-DF2 was 26% off, mostly too low, and misses). The 14 free-energy barriers to a layer's decomposition on metals were 51% off, mostly too high, which misses, and is no better than guessing one value for all (rev-vdW-DF2 was 50% off, and misses). The worst was four times too high, in a perfect layer that left its fragments no free site, and 3 more layers gave no value. The 10 chances that a precursor reacts at a collision were 4.2 decades off, too high in 8, which misses, and is no better than guessing one value for all (rev-vdW-DF2 was 4.0 decades off, too high in 8, and misses). About half of those references are our estimates from the dose that saturates a face, whereas the calculation is for its best site. The 12 chances that H₂ or CH₄ reacts at a collision with a metal were 1.6 decades off, too high in 12, which passes (rev-vdW-DF2 was 1.0 decades off, too high in 10, and passes). The 43 full layers' densities were 27% off, which misses. On metals the outcome was right for 42 of 43 molecules that react on heating, and 18 of 27 that leave whole, which misses. Another 5 of its slowest cases hadn't ended. No rate was checked for a precursor of Mo, Ru or Hf, on a native oxide, or for any precursor on a layer.", "In r²SCAN+rVV10, 39 bound states moved by 0.02 eV on average (1% of the binding), and by 0.2 eV at most. The tops of 34 fastest reactions moved by 0.11 eV (11% of the barrier): four were lower by 0.1 to 0.5 eV, and three were higher, the worst by 0.8 and 1.2 eV. Once a slower reaction's top fell by 0.5 eV, which made it the fastest. Both searches share their potentials and their rules for sites, so they can miss the same path.", "Outside the rates, energies are electronic ones, extrapolated to no smearing, with no zero-point, thermal or entropy terms and no spin–orbit coupling. They hold for this slab and coverage, and the slab's size wasn't varied for this case.", "The face is one ideal slab, without steps, defects or impurities other than any that its description names, and it carries one such molecule in each cell.", "These are calculated steps on ideal slabs, and no forecast of whether or where a film grows, even where the methods agree. A rule that we built on such steps called 22 of 50 published cases of selective deposition rightly (44%), where always saying “no selectivity” gets 25.", "The SiOCH slab may not be in its lowest form. "], "doubts": ["This is one patch of 1.5 nm² of one glass, whose sites differ from each other and from other patches'. It has strained small rings, and hollows about 5 Å deep. Its methyls are all on top, where a real low-k film also has them inside, and often pores."], "binding": {"value": {"quantity": "adsorption energy, which is negative where it binds. With its sign turned it's the barrier to desorption, if none lies in the way of adsorption", "eV": {"r²SCAN+rVV10": -0.38, "HSE06-D3(BJ)": -0.5, "optB88-vdW": -0.46, "rev-vdW-DF2": -0.36, "ωB97M-V": -0.39}, "agreement": "The slab's 5 methods with dispersion agree on the sign, and span 0.14 eV, or 37% of r²SCAN+rVV10's value."}, "relaxed_poses_above_the_lowest_in_r²SCAN+rVV10_eV": "0.00, 0.00, 0.00, 0.00, 0.07, 0.09. These are the relaxations' own energies, before any search for a lower magnetic state.", "held_by": "1 hydrogen bond between its As and the face's H", "shortest_distances_Å": {"its As to the face's H": 2.57}, "states": {"the surface alone": {"bonded_neighbours_Å": {"O106": "H107 0.96, Si71 1.62", "H107": "O106 0.96"}, "bader_charges_e": {"O106": -1.43, "H107": 0.61}, "gap_eV": {"r²SCAN+rVV10": 6.29, "HSE06-D3(BJ)": 7.33}, "band_edges_from_the_vacuum_eV": {"r²SCAN+rVV10": {"highest_filled": -7.73, "lowest_empty": -1.43}, "HSE06-D3(BJ)": {"highest_filled": -8.57, "lowest_empty": -1.24}}, "dipole_e_Å": -0.13}, "the free molecule": {"bonded_neighbours_Å": {"As110": "H112 1.52, H113 1.52, H111 1.52"}, "bader_charges_e": {"As110": 0.75}, "homo_lumo_gap_eV": {"r²SCAN+rVV10": 6.8, "HSE06-D3(BJ)": 6.86}}, "the bound molecule": {"bonded_neighbours_Å": {"O106": "H107 0.97, Si71 1.61", "H107": "O106 0.97", "As110": "H112 1.51, H113 1.51, H111 1.51"}, "bader_charges_e": {"O106": -1.46, "H107": 0.6, "As110": 0.72, "sum over the atoms from the gas": 0.04}, "gap_eV": {"r²SCAN+rVV10": 5.8, "HSE06-D3(BJ)": 6.44}, "dipole_e_Å": -0.17}}, "vibrations": {"method": "r²SCAN+rVV10, harmonic, with imaginary wavenumbers written as negative", "moving_atoms": "H3As", "zero_point_energy_less_the_reactants_eV": 0.04, "wavenumbers_per_cm": [2239, 2227, 2204, 1020, 1019, 916, 193, 170, 91, 50, 45, 27]}, "positions_Å": "Si71 10.31 0.71 14.51; O106 11.12 0.90 15.89; H107 12.08 1.02 15.86; As110 14.44 2.03 15.79; H111 14.79 2.78 17.06; H112 15.82 1.44 15.64; H113 14.75 3.22 14.90"}, "reactions": [{"sort": "exchange of its H with the face's O–H", "equation": "O–H* + AsH₃ → O–AsH₂* + H₂", "reacting_bonds": {"where_the_path's_search_began": "at an OH bonded to one Si, with that group's own hydrogen", "bonds_to_form": ["H107–H111", "As110–O106"], "bonds_to_break": ["O106–H107", "As110–H111"]}, "outcome": "One saddle was found on the path.", "values": [{"quantity": "barrier, from the bound molecule to the highest saddle", "eV": {"r²SCAN+rVV10": 2.68, "HSE06-D3(BJ)": 2.83, "optB88-vdW": 2.56, "rev-vdW-DF2": 2.53, "ωB97M-V": 2.87}, "agreement": "The slab's 5 methods with dispersion span 0.34 eV, or 13% of r²SCAN+rVV10's value."}, {"quantity": "energy of the highest saddle, from the reactants apart", "eV": {"r²SCAN+rVV10": 2.31, "HSE06-D3(BJ)": 2.33, "optB88-vdW": 2.1, "rev-vdW-DF2": 2.17, "ωB97M-V": 2.48}, "agreement": "The slab's 5 methods with dispersion agree on the sign, and span 0.38 eV, or 16% of r²SCAN+rVV10's value."}, {"quantity": "reaction energy with all the products on the surface, from the reactants apart", "eV": {"r²SCAN+rVV10": 0.27, "HSE06-D3(BJ)": 0.25, "optB88-vdW": 0.06, "rev-vdW-DF2": 0.2, "ωB97M-V": 0.22}, "agreement": "The slab's 5 methods with dispersion agree on the sign, and span 0.21 eV, or 78% of r²SCAN+rVV10's value."}, {"quantity": "reaction energy with the by-product in the gas, from the reactants apart", "eV": {"r²SCAN+rVV10": 0.31, "HSE06-D3(BJ)": 0.32, "optB88-vdW": 0.14, "rev-vdW-DF2": 0.26, "ωB97M-V": 0.29}, "agreement": "The slab's 5 methods with dispersion agree on the sign, and span 0.18 eV, or 58% of r²SCAN+rVV10's value."}, {"quantity": "desorption energy of the by-product, which includes the surface's relaxation afterwards, with no barrier searched for", "eV": {"r²SCAN+rVV10": 0.05, "HSE06-D3(BJ)": 0.07, "optB88-vdW": 0.08, "rev-vdW-DF2": 0.06, "ωB97M-V": 0.06}, "agreement": "The slab's 5 methods with dispersion agree on the sign, and span 0.03 eV, about a value near zero."}], "states": [{"state": "the path's start", "is": "a minimum", "energy_eV": -0.24, "lengths_Å": {"H107–H111": 2.49, "As110–O106": 3.74, "O106–H107": 0.96, "As110–H111": 1.52}, "bonded_neighbours_Å": {"O106": "H107 0.96, Si71 1.61", "H107": "O106 0.96", "As110": "H113 1.52, H111 1.52, H112 1.52", "H111": "As110 1.52"}, "bader_charges_e": {"O106": -1.45, "H107": 0.61, "As110": 0.79, "H111": -0.26, "sum over the atoms from the gas": 0.03}, "gap_eV": {"r²SCAN+rVV10": 5.82, "HSE06-D3(BJ)": 6.44}, "dipole_e_Å": -0.09}, {"state": "the saddle", "is": "a saddle", "energy_eV": 2.31, "lengths_Å": {"H107–H111": 1.06, "As110–O106": 2.16, "O106–H107": 1.16, "As110–H111": 1.92}, "angles_deg": {"O106–H107–H111": 142, "As110–H111–H107": 84, "H107–O106–As110": 71, "H111–As110–O106": 62}, "imaginary_wavenumber_per_cm": 1355, "bonded_neighbours_Å": {"O106": "H107 1.16, Si71 1.63, As110 2.16", "H107": "O106 1.16", "As110": "H113 1.52, H112 1.55, H111 1.92, O106 2.16", "H111": "As110 1.92"}, "bader_charges_e": {"O106": -1.42, "H107": 0.46, "As110": 1.03, "H111": -0.36}, "gap_eV": {"r²SCAN+rVV10": 3.6, "HSE06-D3(BJ)": 4.41}, "dipole_e_Å": -0.17}, {"state": "the path's end", "is": "a minimum", "energy_eV": 0.27, "lengths_Å": {"H107–H111": 0.74, "As110–O106": 1.81, "O106–H107": 2.65, "As110–H111": 3.98}, "bonded_neighbours_Å": {"O106": "Si71 1.61, As110 1.81", "H107": "H111 0.74", "As110": "H113 1.53, H112 1.53, O106 1.81", "H111": "H107 0.74"}, "bader_charges_e": {"O106": -1.46, "H107": 0.02, "As110": 1.17, "H111": -0.02}, "gap_eV": {"r²SCAN+rVV10": 5.52, "HSE06-D3(BJ)": 6.31}, "dipole_e_Å": -0.1}, {"state": "the surface after the step", "is": "a minimum", "lengths_Å": {"As110–O106": 1.8}, "bonded_neighbours_Å": {"O106": "Si71 1.61, As110 1.80", "As110": "H113 1.53, H112 1.53, O106 1.80"}, "bader_charges_e": {"O106": -1.46, "As110": 1.17}, "gap_eV": {"r²SCAN+rVV10": 5.51, "HSE06-D3(BJ)": 6.28}, "band_edges_from_the_vacuum_eV": {"r²SCAN+rVV10": {"highest_filled": -7.01, "lowest_empty": -1.49}, "HSE06-D3(BJ)": {"highest_filled": -7.51, "lowest_empty": -1.23}}, "dipole_e_Å": -0.1}, {"state": "the leaving gas", "is": "a molecule of H₂", "lengths_Å": {"H107–H111": 0.74}, "bonded_neighbours_Å": {"H107": "H111 0.74", "H111": "H107 0.74"}, "bader_charges_e": {"H107": 0.0, "H111": 0.0}, "homo_lumo_gap_eV": {"r²SCAN+rVV10": 10.91, "HSE06-D3(BJ)": 11.49}}], "vibrations_at_its_top": {"method": "r²SCAN+rVV10, harmonic, with imaginary wavenumbers written as negative", "moving_atoms": "H4AsO", "zero_point_energy_less_the_reactants_eV": -0.08, "wavenumbers_per_cm": [2194, 2023, 1742, 1474, 1164, 1015, 969, 863, 809, 691, 390, 331, 252, 175, 117, 47, 34, -1352]}, "positions_Å": {"the saddle": "Si71 10.29 0.71 14.50; O106 11.13 0.89 15.89; H107 10.82 0.51 16.94; As110 12.75 -0.29 16.69; H111 11.19 -0.04 17.78; H112 13.06 -0.17 15.17; H113 12.17 -1.67 16.49", "the surface after the step": "Si71 10.29 0.70 14.51; O106 11.07 0.88 15.91; As110 12.58 0.11 16.53; H112 13.40 0.23 15.25; H113 12.20 -1.32 16.17"}}, {"sort": "loss of a proton from its As–H to the face's O", "equation": "AsH₃ → AsH₂* + H*, with the H going to the face's O, opening one of the face's Si–O bonds", "reacting_bonds": {"where_the_path's_search_began": "with the molecule's H brought to an O atom bonded to two Si, and its As to a Si atom bonded to four O, across the bond between those", "bonds_to_form": ["H112–O61", "As110–Si52"], "bonds_to_break": ["As110–H112", "O61–Si52"]}, "outcome": "One saddle was found on the path. Another proposed path has a saddle 0.26 eV lower in r²SCAN+rVV10, but was passed over, as its product was poorer or its other stages higher or not found.", "values": [{"quantity": "barrier, from the bound molecule to the highest saddle", "eV": {"r²SCAN+rVV10": 2.67, "HSE06-D3(BJ)": 2.64, "optB88-vdW": 2.71, "rev-vdW-DF2": 2.64, "ωB97M-V": 2.81}, "agreement": "The slab's 5 methods with dispersion span 0.17 eV, or 6% of r²SCAN+rVV10's value."}, {"quantity": "energy of the highest saddle, from the reactants apart", "eV": {"r²SCAN+rVV10": 2.3, "HSE06-D3(BJ)": 2.14, "optB88-vdW": 2.25, "rev-vdW-DF2": 2.29, "ωB97M-V": 2.41}, "agreement": "The slab's 5 methods with dispersion agree on the sign, and span 0.27 eV, or 12% of r²SCAN+rVV10's value."}, {"quantity": "reaction energy with all the products on the surface, from the reactants apart", "eV": {"r²SCAN+rVV10": 1.37, "HSE06-D3(BJ)": 1.2, "optB88-vdW": 1.35, "rev-vdW-DF2": 1.45, "ωB97M-V": 1.34}, "agreement": "The slab's 5 methods with dispersion agree on the sign, and span 0.25 eV, or 18% of r²SCAN+rVV10's value."}], "states": [{"state": "the saddle", "is": "a saddle", "energy_eV": 2.3, "lengths_Å": {"H112–O61": 1.04, "As110–Si52": 2.83, "As110–H112": 2.03, "O61–Si52": 1.88}, "angles_deg": {"As110–H112–O61": 149, "Si52–O61–H112": 86, "H112–As110–Si52": 47, "O61–Si52–As110": 75}, "imaginary_wavenumber_per_cm": 180, "bonded_neighbours_Å": {"Si52": "O54 1.60, O53 1.64, O33 1.65, O61 1.88, As110 2.83", "O61": "H112 1.04, Si67 1.69, Si52 1.88", "As110": "H113 1.51, H111 1.53, Si52 2.83", "H112": "O61 1.04"}, "bader_charges_e": {"Si52": 3.17, "O61": -1.56, "As110": 0.07, "H112": 0.54, "sum over the atoms from the gas": 0.12}, "gap_eV": {"r²SCAN+rVV10": 3.97, "HSE06-D3(BJ)": 4.56}, "dipole_e_Å": -0.22}, {"state": "the path's end", "is": "a minimum", "energy_eV": 1.37, "lengths_Å": {"H112–O61": 0.96, "As110–Si52": 2.34, "As110–H112": 3.41, "O61–Si52": 2.48}, "bonded_neighbours_Å": {"Si52": "O54 1.61, O53 1.63, O33 1.66, As110 2.34", "O61": "H112 0.96, Si67 1.63", "As110": "H111 1.50, H113 1.52, Si52 2.34", "H112": "O61 0.96"}, "bader_charges_e": {"Si52": 2.87, "O61": -1.46, "As110": 0.15, "H112": 0.62, "sum over the atoms from the gas": 0.31}, "gap_eV": {"r²SCAN+rVV10": 5.08, "HSE06-D3(BJ)": 5.73}, "dipole_e_Å": -0.2}]}], "rates": {"about": "Rates are by transition-state theory, from each named method's energies on r²SCAN+rVV10's structures, with a value for each temperature. The spread is the range of the methods' logarithms. rev-vdW-DF2 and optB88-vdW are close kin, so their agreement shows little. Gases are ideal, with their translation, rigid rotation, symmetry number and spin. Calculated vibrations are r²SCAN+rVV10's harmonic ones, of the whole molecule and of the surface's light atoms that it engages. A small imaginary one counts as real, and any under 50 cm⁻¹ is raised to that. Estimated vibrations come from a rule of ours, which turns a gas's rigid motions into soft vibrations and is fitted to calculated ones, so their prefactors are only typical ones. On 919 calculated states, most of them outside that fit, it misses the free energy's thermal part by 12% on average (about 13-fold in a rate at 280 °C), and by far more with bulky ligands, so it's shifted to match a like calculated state where there is one. Every site is taken to cover 0.2 nm², to match the calculated one, to ignore its neighbours and to trap each molecule that strikes it while it's empty. Desorption follows from that by detailed balance. “At once” marks a constant over kT/h, about 10¹³ s⁻¹, where this theory fails and no spread is given. A reaction's rate is how fast an unreacted site is converted for good, if that were its only reaction. A product can fall back until its by-product leaves, or until a further step uses it up, which is assumed to take a second. Only the time that a site spends unreacted is counted, so a rate can exceed that step's. The rate includes the wait for a molecule, so it can't exceed the collisions, and methods that all reach that limit may still differ on the barrier. Tunnelling, other conformers and a weakly bound molecule's free gliding are left out, so the spread isn't the whole error. These are single steps on an ideal face, and not rates of growth.", "celsius": [150, 250, 350, 450], "gas_pressure_Pa": 10, "log10_collisions_with_a_site_per_second": [4.5, 4.4, 4.4, 4.3], "the_whole_molecule": {"vibrations": "calculated", "entropy_of_adsorption_J_per_mol_K_at_250_C_and_1_bar": -117, "desorption": {"log10_prefactor_per_second_at_250_C": 14.3, "arrhenius_activation_energy_eV_at_250_C": {"r²SCAN+rVV10": 0.26, "rev-vdW-DF2": 0.24, "optB88-vdW": 0.34, "HSE06-D3(BJ)": 0.38, "ωB97M-V": 0.28}, "log10_rate_constant_per_second": {"r²SCAN+rVV10": [11.3, 11.9, 12.2, 12.5], "rev-vdW-DF2": [11.5, 12.0, 12.4, 12.6], "optB88-vdW": [10.2, 11.0, 11.5, 11.9], "HSE06-D3(BJ)": [9.8, 10.7, 11.2, 11.6], "ωB97M-V": [11.0, 11.7, 12.1, 12.4], "spread": [1.7, 1.3, 1.2, 1.0]}}, "log10_share_of_sites_taken_if_it_did_not_react": {"r²SCAN+rVV10": [-6.8, -7.5, -7.9, -8.2], "rev-vdW-DF2": [-7.0, -7.6, -8.0, -8.3], "optB88-vdW": [-5.8, -6.6, -7.2, -7.5], "HSE06-D3(BJ)": [-5.3, -6.2, -6.8, -7.3], "ωB97M-V": [-6.6, -7.3, -7.7, -8.0], "spread": [1.7, 1.4, 1.2, 1.0]}}, "reactions": [{"equation": "O–H* + AsH₃ → O–AsH₂* + H₂", "vibrations": "calculated", "over_its_transition_state_from_the_bound_molecule": {"log10_prefactor_per_second_at_250_C": 11.0, "arrhenius_activation_energy_eV_at_250_C": {"r²SCAN+rVV10": 2.52, "rev-vdW-DF2": 2.37, "optB88-vdW": 2.4, "HSE06-D3(BJ)": 2.67, "ωB97M-V": 2.71}, "log10_rate_constant_per_second": {"r²SCAN+rVV10": [-19.1, -13.3, -9.4, -6.6], "rev-vdW-DF2": [-17.2, -11.8, -8.2, -5.5], "optB88-vdW": [-17.6, -12.2, -8.4, -5.8], "HSE06-D3(BJ)": [-20.8, -14.8, -10.6, -7.6], "ωB97M-V": [-21.3, -15.2, -11.0, -7.9], "spread": [4.1, 3.4, 2.8, 2.4]}}, "log10_reverse_rate_constant_per_second": {"r²SCAN+rVV10": [-13.6, -9.1, -6.1, -3.9], "rev-vdW-DF2": [-12.7, -8.4, -5.4, -3.3], "optB88-vdW": [-13.6, -9.1, -6.0, -3.9], "HSE06-D3(BJ)": [-14.1, -9.5, -6.4, -4.1], "ωB97M-V": [-16.1, -11.1, -7.8, -5.3], "spread": [3.4, 2.7, 2.4, 2.0]}, "desorption_of_its_by_product": {"log10_prefactor_per_second_at_250_C": 12.2, "log10_rate_constant_per_second": {"r²SCAN+rVV10": [12.6, 12.6, 12.5, 12.4], "rev-vdW-DF2": [12.5, 12.5, 12.4, 12.3], "optB88-vdW": [12.3, 12.3, 12.3, 12.2], "HSE06-D3(BJ)": [12.4, 12.3, 12.3, 12.2], "ωB97M-V": [12.5, 12.4, 12.4, 12.3], "spread": [0.3, 0.3, 0.2, 0.2]}}, "log10_chance_that_a_colliding_molecule_reacts_before_it_leaves": {"r²SCAN+rVV10": [-30.4, -25.2, -21.7, -19.1], "rev-vdW-DF2": [-28.7, -23.9, -20.6, -18.1], "optB88-vdW": [-27.8, -23.2, -20.0, -17.6], "HSE06-D3(BJ)": [-30.6, -25.4, -21.9, -19.3], "ωB97M-V": [-32.4, -26.8, -23.0, -20.3], "spread": [4.6, 3.6, 3.0, 2.7]}, "log10_rate_per_site_per_second_if_it_were_the_only_reaction": {"r²SCAN+rVV10": [-25.9, -20.8, -17.3, -14.8], "rev-vdW-DF2": [-24.2, -19.5, -16.2, -13.8], "optB88-vdW": [-23.4, -18.8, -15.6, -13.3], "HSE06-D3(BJ)": [-26.1, -21.0, -17.5, -14.9], "ωB97M-V": [-27.9, -22.4, -18.7, -15.9], "spread": [4.5, 3.6, 3.1, 2.6]}}, {"equation": "AsH₃ → AsH₂* + H*, with the H going to the face's O, opening one of the face's Si–O bonds", "note": "By r²SCAN+rVV10 at 150 °C its product mostly falls back, so its rate rests on the assumed further step, and would be higher if that is quicker.", "vibrations": "calculated and estimated", "over_its_transition_state_from_the_bound_molecule": {"log10_prefactor_per_second_at_250_C": 11.0, "log10_rate_constant_per_second": {"r²SCAN+rVV10": [-20.2, -14.3, -10.2, -7.3], "rev-vdW-DF2": [-19.9, -14.0, -10.0, -7.1], "optB88-vdW": [-20.7, -14.7, -10.5, -7.6], "HSE06-D3(BJ)": [-19.9, -14.0, -10.0, -7.1], "ωB97M-V": [-21.9, -15.6, -11.3, -8.2], "spread": [2.0, 1.6, 1.3, 1.1]}}, "log10_rate_per_site_per_second_if_it_were_the_only_reaction": {"r²SCAN+rVV10": [-29.7, -26.6, -24.5, -22.9], "rev-vdW-DF2": [-30.6, -27.3, -25.1, -23.5], "optB88-vdW": [-29.5, -26.4, -24.3, -22.8], "HSE06-D3(BJ)": [-27.8, -25.0, -23.1, -21.8], "ωB97M-V": [-29.4, -26.3, -24.2, -22.7], "spread": [2.8, 2.3, 2.0, 1.7]}}]}, "run_times": ["placing of the adsorbate's starts, by geometry alone: 4 s on 4 vCPUs (AMD EPYC).", "relaxations with a learned potential, and not DFT, 2 runs (113 atoms): 1 to 33 s each on one shared H100.", "anneals by molecular dynamics, and relaxations with a learned potential, and not DFT, 3 runs (111 to 113 atoms): 12 to 45 s each on one shared H100.", "search for poses with the learned potential PET-MAD-S 1.6.0 and D3 (113 atoms): 1,821 s on 16 vCPUs (AMD EPYC).", "r²SCAN+rVV10 relaxation, with the learned potential PET-MAD choosing the steps, 12 runs (109 to 113 atoms): 32 to 209 s each on 16 vCPUs (AMD EPYC, Intel Xeon).", "r²SCAN+rVV10 single point, with a search for lower electronic states, 13 runs (109 to 113 atoms): 43 to 195 s each on 16 vCPUs (AMD EPYC, Intel Xeon).", "r²SCAN+rVV10 relaxation of a molecule in the DFT code, with the learned potential PET-MAD choosing the steps, 2 runs (2 to 4 atoms): 44 to 51 s each on 8 vCPUs (Intel Xeon).", "r²SCAN+rVV10 single point of a molecule in the DFT code, with a search for lower electronic states, 2 runs (2 to 4 atoms): 31 to 44 s each on 8 vCPUs (Intel Xeon).", "search for the step's paths with the learned potential PET-MAD and D3(BJ), 2 runs (113 atoms): 2,650 to 3,626 s each on 16 vCPUs (AMD EPYC).", "first guesses at the step's saddles with the learned potential PET-MAD and D3(BJ), 2 runs (113 atoms): 281 to 561 s each on 16 vCPUs (AMD EPYC, Intel Xeon).", "searches for saddles and their ends with a learned potential, and not DFT, 6 runs (113 atoms): 27 to 203 s each on one shared H100.", "turning groups about their bonds, with no energies, 2 runs: 2 to 3 s each on 4 vCPUs (AMD EPYC).", "checks of the proposed structures with the learned potential PET-MAD and D3(BJ), 2 runs (113 atoms): 144 to 181 s each on 8 vCPUs (AMD EPYC, Intel Xeon).", "r²SCAN+rVV10 search for saddles and their ends in the DFT code, with the learned potential PET-MAD choosing the steps, 2 runs (113 atoms): 854 to 1,015 s each on 32 vCPUs (AMD EPYC, Intel Xeon).", "rev-vdW-DF2 single point of a molecule in the DFT code, with a search for lower electronic states, 2 runs (2 to 4 atoms): 20 to 56 s each on 8 vCPUs (Intel Xeon).", "optB88-vdW single point of a molecule in the DFT code, with a search for lower electronic states, 2 runs (2 to 4 atoms): 18 to 31 s each on 8 vCPUs (Intel Xeon).", "HSE06-D3(BJ) single point of a molecule in the DFT code, with a search for lower electronic states, 2 runs (2 to 4 atoms): 16 to 61 s each on 8 vCPUs (Intel Xeon).", "ωB97M-V single point of a molecule in the DFT code, with a search for lower electronic states, 2 runs (2 to 4 atoms): 52 to 173 s each on 8 vCPUs (Intel Xeon).", "rev-vdW-DF2 single point, with a search for lower electronic states, 2 runs (109 to 113 atoms): 32 to 36 s each on 16 vCPUs (AMD EPYC).", "optB88-vdW single point, with a search for lower electronic states, 2 runs (109 to 113 atoms): 42 to 96 s each on 16 vCPUs (AMD EPYC, Intel Xeon).", "HSE06-D3(BJ) single point, with a search for lower electronic states (109 atoms): 13 s on one H200.", "ωB97M-V single point, with a search for lower electronic states (109 atoms): 26 s on one H200.", "rev-vdW-DF2 single points on 3 structures in the DFT code, with a search for lower electronic states (113 atoms): 270 s on 16 vCPUs (Intel Xeon).", "optB88-vdW single points on 3 structures in the DFT code, with a search for lower electronic states (113 atoms): 164 s on 16 vCPUs (Intel Xeon).", "HSE06-D3(BJ) single points on 3 structures in the DFT code, with a search for lower electronic states (113 atoms): 698 s on 16 vCPUs (AMD EPYC).", "ωB97M-V single points on 3 structures in the DFT code, with a search for lower electronic states (113 atoms): 2,013 s on 16 vCPUs (Intel Xeon).", "rev-vdW-DF2 single points on 4 structures in the DFT code, with a search for lower electronic states (113 atoms): 155 s on 16 vCPUs (AMD EPYC).", "optB88-vdW single points on 4 structures in the DFT code, with a search for lower electronic states (113 atoms): 371 s on 16 vCPUs (Intel Xeon).", "HSE06-D3(BJ) single points on 4 structures in the DFT code, with a search for lower electronic states (113 atoms): 1,091 s on 16 vCPUs (Intel Xeon).", "ωB97M-V single points on 4 structures in the DFT code, with a search for lower electronic states (113 atoms): 3,164 s on 16 vCPUs (Intel Xeon).", "r²SCAN+rVV10 force constants by finite differences in the DFT code, 5 runs (109 to 113 atoms): 118 to 487 s each on 16 vCPUs (AMD EPYC, Intel Xeon).", "r²SCAN+rVV10 force constants by finite differences in the DFT code, 2 runs (2 to 4 atoms): 43 to 274 s each on 8 vCPUs (Intel Xeon).", "HSE06-D3(BJ) single point, with a search for lower electronic states (113 atoms): 322 s on 16 vCPUs (Intel Xeon).", "ωB97M-V single point, with a search for lower electronic states (113 atoms): 615 s on 16 vCPUs (AMD EPYC)."]}